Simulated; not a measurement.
{"formula": "Li2BaGeS4", "space_group": "I-42m", "property": "refractive index and optical absorption", "method": {"name": "r²SCAN by independent particles, moved to HSE06's gap, without excitons, local fields, phonons or spin–orbit coupling", "program": "dft", "known_error": "In our tests on 54 crystals with direct gaps over 1.2 eV, it missed the refractive index measured below the gap by 3% on average, while Abbe numbers were about a quarter too high, and absorption near the edge was often only half the measured."}, "notes": ["The onsets share the error of HSE06's gap. In our tests on 150 semiconductors to which it gave 1 to 4 eV, HSE06 missed the measured gap by 0.3 eV on average, and was up to about 1 eV too narrow in ionic ones.", "Coordinates of k are in the reciprocal axes of the conventional cell.", "The remaining notes are on the crystal's structure and ground state.", "The gap in r²SCAN is typically 20 to 30% too narrow, by our tests."], "values": {"refractive_index_at_long_wavelengths": 2.13, "electronic_permittivity": 4.55, "refractive_index_at_589_nm": 2.21, "refractive_index_at_589_nm_by_polarisation": {"across c": 2.21, "along c": 2.2}, "birefringence_at_long_wavelengths": 0.007, "birefringence_at_589_nm": 0.01, "abbe_number": 21, "onset_of_direct_absorption_at_1_per_μm_eV": 4.31, "onset_above_band_gap_eV": 1.06, "onset_of_direct_absorption_at_10_per_μm_eV": 4.72, "direct_absorption_at_589_nm_per_μm": 0, "efficiency_of_an_ideal_solar_cell_0.5_μm_thick_by_direct_absorption_percent": 0.1}, "structure": {"cell": {"a": 6.667, "c": 8.141}, "sites": [["Li", "4d", 0, 0.5, 0.25], ["Ba", "2a", 0, 0, 0], ["Ge", "2b", 0, 0, 0.5], ["S", "8i", 0.1916, 0.1916, 0.3415]], "relaxed_in": "r²SCAN", "starting_structure": "a calculated one, made by putting other elements into a structure from the Materials Project or the Crystallography Open Database and relaxing it with the learned potential PET-OMat"}, "ground_state": {"method": "r²SCAN", "program": "dft", "energy_above_hull_meV_per_atom": 0, "magnetic_order": "none"}, "notes_on_the_results": {"notes": ["Every transition is moved up by 0.67 eV, which makes the least direct gap 3.25 eV, as in HSE06. That is also its band gap.", "The transition across r²SCAN's least direct gap, at the zone-boundary point k = (0, 0, 1), is forbidden or nearly so: its Kane energy 2|p|²/m is under 0.01 eV. The first transition at that point whose mean Kane energy is 1 eV or more lies 2.23 eV higher.", "Direct absorption that is under 1 per μm, but can still matter in a thick piece, begins at the least direct gap of 3.25 eV.", "Some polarisation reaches 1 per μm at 4.26 eV, and at 4.45 eV all of them do, a spread of 0.20 eV. By axis, it is first reached at 4.26 eV across c and 4.45 eV along c.", "Up to 10 eV, the mean ε₂, smoothed by 0.1 eV, has peaks of 4.5 at 5.4 eV and 11 at 7.1 eV."]}, "run_times": {"this_property": ["HSE06 single point with band energies (8 atoms, 75 k-points, bands at 4 k-points): 17 s on 16 vCPUs (AMD EPYC).", "r²SCAN single point with independent-particle optics (8 atoms, 5×5×5 k-mesh, 67 bands, k·p interpolation between the k-points): 17 s on 4 vCPUs (AMD EPYC).", "r²SCAN single point with independent-particle optics (8 atoms, 5×5×5 k-mesh, 1 k-point for the optics, 21 empty bands): 6 s on 4 vCPUs (AMD EPYC).", "Together these used 6.1 vCPU-minutes."]}}